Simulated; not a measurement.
{"formula": "ZnFe2O4", "space_group": "Fd-3m", "property": "a calculation that gave no result", "of": "relaxed structure and ground state", "method": {"name": "r²SCAN", "program": "ABINIT 10.8.3", "in_general": "The crystal is relaxed with density functional theory in ABINIT, a plane-wave PAW code, using r²SCAN, a meta-GGA functional, with spin. DFT starts from a learned potential's guess (PET-MAD or PET-OMat) where that lies near the starting structure, and from the starting structure too where the guess goes far. A few collinear magnetic orders are tried wherever a moment survives, and the relaxation keeps the starting symmetry unless such an order lowers it. All this is at 0 K, for perfectly ordered crystals, without zero-point energy, spin–orbit coupling, a Hubbard U or long-range dispersion forces. ABINIT's PAW files are the JTH set, which was made with PBE. In our tests ABINIT's formation energies differed from those of another code, our DFT code, by 7 meV per atom in the median, but by 40 to 70 in some oxides, oxysalts, nitrides and fluorides."}, "notes": ["Its times may leave out other runs that it had begun."], "structure": {"relaxed_in": null, "starting_structure": "a measured one from the Crystallography Open Database", "before_relaxation": {"space_group": "Fd-3m", "origin_choice": 2, "cell": {"a": 8.441}, "sites": [["Zn", "8a", 0.125, 0.125, 0.125], ["Fe", "16d", 0.5, 0.5, 0.5], ["O", "32e", 0.2605, 0.2605, 0.2605]]}}, "notes_on_the_results": {"notes": ["It stopped with an error."]}, "run_times": {"this_calculation": ["ABINIT, r²SCAN single point, 11 runs: from 96 s (14 atoms, 4×4×4 k-mesh, light settings) to 32 min (28 atoms, 32 k-points, spin-polarised, light settings) on 16 vCPUs, summing to 2.3 h.", "The learned potential PET-OMat, finite-difference Hessian to precondition DFT's relaxation, 4 runs: from 10 s (14 atoms) to 13 s (28 atoms) on 4 vCPUs (AMD EPYC), summing to 47 s.", "ABINIT, r²SCAN relaxation, 4 runs: from 2.3 min (14 atoms, 6×6×6 k-mesh, 1 step) to 40 min (28 atoms, 3×3×3 k-mesh, spin-polarised, 3 steps) on 16 vCPUs (AMD EPYC), summing to 65 min.", "ABINIT, r²SCAN single point with band energies, unfinished (28 atoms, 64 k-points, spin-polarised): 20 min on 16 vCPUs (AMD EPYC).", "Together these used 60 vCPU-hours."]}}